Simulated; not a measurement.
{"formula": "GaV4S8", "space_group": "F-43m", "property": "relaxed structure and ground state", "method": {"name": "PBE+D3", "program": "dft", "in_general": "The crystal is relaxed with density functional theory in a plane-wave PAW code, using PBE+D3, with spin. That is PBE, a GGA functional, with the D3(BJ) correction for dispersion forces. DFT starts from a learned potential's guess (PET-MAD or PET-OMat) where that lies near the starting structure, and from the starting structure too where the guess goes far. A few collinear magnetic orders are tried wherever a moment survives, and the relaxation keeps the starting symmetry unless such an order lowers it. All this is at 0 K, for perfectly ordered crystals, without zero-point energy, spin–orbit coupling or a Hubbard U.", "caveats": ["The ground state's runs didn't search the filling of the open d or f shell, so a state of lower energy, perhaps with a gap, may have been missed."]}, "values": {"volume_Å3_per_atom": 16.66, "density_g_per_cm3": 4.06, "formation_energy_eV_per_atom": -0.979, "band_gap_eV": 0.0, "magnetic_order": "ferromagnetic", "net_spin_moment_μB_per_formula_unit": 0.99, "largest_atomic_spin_moment_μB": 0.57}, "structure": {"cell": {"a": 9.533}, "sites": [["Ga", "4a", 0, 0, 0], ["V", "16e", 0.3959, 0.3959, 0.3959], ["S", "16e", 0.1372, 0.1372, 0.1372], ["S", "16e", 0.6309, 0.6309, 0.6309]], "relaxed_in": "PBE+D3", "starting_structure": "a measured one from the Crystallography Open Database", "before_relaxation": {"space_group": "F-43m", "cell": {"a": 9.661}, "sites": [["Ga", "4a", 0, 0, 0], ["V", "16e", 0.394, 0.394, 0.394], ["S", "16e", 0.1358, 0.1358, 0.1358], ["S", "16e", 0.6293, 0.6293, 0.6293]]}}, "measured": ["Measured at an unlisted temperature: a = 9.661 Å (Pocha et al., Chemistry of Materials 12, 2882, 2000; COD 4002263). The relaxed volume is 3.9% smaller. In the measured cell, the relaxed fractional coordinates put every atom within 0.04 Å of its measured place."], "notes_on_the_results": {"notes": ["Relaxed GaV₄S₈: space group F-43m, 13 atoms in the primitive cell, 16.66 Å³ per atom, 4.06 g/cm³", "Neighbours: Ga has 4 S at 2.26 Å [GaS₄ tetrahedron]. V has 6 S (3 at 2.27 and 3 at 2.51 Å) and 3 V at 2.81 Å [VS₆ octahedron, uneven bonds, angles 75 to 102°]. S1 has 1 Ga at 2.26 Å and 3 V at 2.51 Å. S2 has 3 V at 2.27 Å.", "Formation energy: −0.979 eV per atom, from α-Ga (space group Cmce), bcc V (space group Im-3m) and orthorhombic S₈ (space group Fddd).", "Magnetism: ferromagnetic, with a net moment of 0.99 μB per formula unit (μ₀M = 0.053 T). The moments within atomic spheres, whose radii are about 0.4 of each atom's shortest bond and so grow with it, are V 0.57 and −0.14 μB.", "This is the lowest state found from six collinear starts. On the structure relaxed from parallel spins, rougher runs with fewer k-points give the states these energies in meV per magnetic atom, by the share of V–V pairs that are opposed: parallel (1.0 μB on V), 0; 2/3 at 2.87 Å, 2/3 at 3.90 Å and 2/3 at 5.89 Å, +23; 2/3 at 2.87 Å, 2/3 at 3.90 Å and 1/3 at 5.89 Å (0.5 μB on V), +25; none at 2.87 Å, 2/3 at 3.90 Å and 2/3 at 5.89 Å (1.0 μB on V), +26. With each relaxed and with the full k-points, the best other state (2/3 at 2.87 Å, none at 3.90 Å and 2/3 at 5.89 Å) lies 14.9 meV per magnetic atom higher. The list leaves out further states, from +26 up. The atoms that count as magnetic here are half of the V.", "This order strains the crystal by up to 0.6% and shifts atoms by up to 0.04 Å, which is averaged out in the structure above. Before that averaging, half of V has 6 S (3 at 2.27, 1 at 2.51 and 2 at 2.52 Å) and half has 6 S (3 at 2.27, 2 at 2.49 and 1 at 2.51 Å).", "Band gap (PBE+D3): none, as the valence and conduction bands overlap, by at least 0.05 eV. The density of states at the Fermi level, averaged over about 0.1 eV, is 0.26 per eV per atom. Its spin polarisation is 75%, in favour of the majority spin. It is on the verge of being a half-metal, and isn't counted as one: the minority spin has a gap of 0.17 eV, with the Fermi level within 0.05 eV of its upper edge."]}, "run_times": {"this_calculation": ["PBE+D3 single point, 5 runs (13 atoms): from 6 s (6×6×6 k-mesh, light settings) to 16 s (432 k-points, spin-polarised) on 4 vCPUs (AMD EPYC), summing to 51 s.", "PBE+D3 single point, 6 runs (spin-polarised): from 16 s (26 atoms, 108 k-points, light settings) to 40 s (26 atoms, 216 k-points) on 16 vCPUs, summing to 2.4 min.", "PBE+D3 relaxation, 6 runs (spin-polarised, 6 steps): from 12 s (13 atoms, 6×6×6 k-mesh) to 63 s (26 atoms, 96 k-points) on 16 vCPUs, summing to 3.4 min.", "PBE+D3 relaxation (13 atoms, 6×6×6 k-mesh, 5 steps): 10 s on 4 vCPUs (AMD EPYC).", "PBE+D3 single point (13 atoms, 6×6×6 k-mesh, spin-polarised, light settings): 61 s on 4 vCPUs (AMD EPYC).", "PBE+D3 single point (13 atoms, 6×6×6 k-mesh, spin-polarised, light settings): 68 s on 16 vCPUs (Intel Xeon).", "PBE+D3 single point with band energies, 6 runs (13 atoms, 432 k-points, spin-polarised): from 21 s (bands at 11 k-points) to 43 s (bands at 542 k-points) on 16 vCPUs, summing to 3.1 min.", "s-dftd3, D3 dispersion energies at several volumes (13 atoms): 1 s on 4 vCPUs (AMD EPYC).", "Together these used 2.8 vCPU-hours."]}}